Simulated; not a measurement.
{"formula": "Sr2CdBr6", "space_group": "P-3", "property": "relaxed structure and formation energy", "method": {"name": "r²SCAN+rVV10", "program": "dft", "known_error": "On compounds with a large volume per atom in our tests, it missed measured formation enthalpies by 0.06 eV per atom and volumes by 1.7% on average. Its competing phases and elements may have used any of our builds. Put on one zero, their energies agreed within 0.13 meV per atom in nine of ten, but about one magnetic run in fifty ended in another state."}, "notes": ["A learned potential took the relaxation's first steps, and DFT finished it. No distortion of lower symmetry was looked for, except any that an order of spins or orbitals brings, so the crystal may be unstable against one.", "The hull is built from a list of measured and predicted phases of these elements, in the same method. Most of those were relaxed by a learned potential and then loosely by DFT, which in a few left the potential's cell as it was.", "The formation energy is relative to fcc Sr (ferromagnetic in r²SCAN+rVV10, unlike the real metal; the moments lower that metal by about 8 meV per Sr atom), hcp Cd and solid Br₂.", "Our list of phases has no other structure of this formula, so none was compared.", "The gap of a halide in r²SCAN+rVV10 is typically 25 to 35% too narrow, by our tests."], "caution": "Some of these results are doubtful; see the notes after them.", "structure": {"cell": {"a": 7.63, "c": 5.111}, "sites": [["Sr", "2d", "1/3", "2/3", 0.24], ["Cd", "1a", 0, 0, 0], ["Br", "6g", 0.0877, 0.3656, 0.7513]], "relaxed_in": "r²SCAN+rVV10", "before_relaxation": {"source": "a calculated one, made by putting other elements into a structure from the Materials Project or the Crystallography Open Database and relaxing it with the learned potential PET-OMat", "space_group": "P-3", "cell": {"a": 7.646, "c": 6.92}, "sites": [["Sr", "2d", "1/3", "2/3", 0.0216], ["Cd", "1a", 0, 0, 0], ["Br", "6g", 0.0143, 0.3169, 0.772]]}}, "values": {"formation_energy_eV_per_atom": -1.927, "energy_above_hull_meV_per_atom": 38, "cohesive_energy_eV_per_atom": 3.49, "band_gap_eV": 3.27, "gap_is_direct": true, "least_direct_gap_eV": 3.27, "density_g_per_cm3": 4.94, "volume_Å3_per_atom": 28.63, "magnetic_order": "none", "dimensions_of_bonding": 3, "is_polar": false, "nearest_neighbours_Å": {"Cd–Br": 2.82, "Sr–Br": 3.1}, "neighbours": {"Sr": "9 Br (3 at 3.10, 3 at 3.27 and 3 at 3.36 Å)", "Cd": "6 Br at 2.82 Å [CdBr₆ octahedron, angles 79 to 101°]", "Br": "1 Cd at 2.82 Å and 3 Sr (1 at 3.10, 1 at 3.27 and 1 at 3.36 Å)"}, "lowest_mixture_of_other_formulas": [{"formula": "SrBr2", "space_group": "P4/n", "share_of_atoms": 0.667, "formation_energy_eV_per_atom": -2.424, "structure_is_from": "the Materials Project"}, {"formula": "CdBr2", "space_group": "P6_3mc", "share_of_atoms": 0.333, "formation_energy_eV_per_atom": -1.048, "structure_is_from": "the Materials Project"}], "energy_above_that_mixture_meV_per_atom": 38}, "notes_on_the_results": {"notes": ["The crystal's relaxation moved far from the starting structure.", "Through its 9 Br, Sr shares faces with 2 Sr, edges with 6 Sr and 3 Cd, and corners with 3 Cd. Through its 6 Br, Cd shares edges with 6 Sr, and corners with 6 Sr.", "The crystal's strongest bonds, judged by their lengths, formed layers before its relaxation, and now form a three-dimensional network. A bond that joins them, Sr–Br, has shortened from 5.79 to 3.36 Å.", "No moments survive from a start with parallel spins.", "The band gap is direct, at Γ."]}, "run_times": {"relaxation_and_ground_state": ["r²SCAN+rVV10 single point, 2 runs (9 atoms): 7 s (162 k-points) and 14 s (36 k-points, spin-polarised) on 4 vCPUs.", "r²SCAN+rVV10 relaxation, 2 runs (9 atoms, 36 k-points): 8 s (2 steps) and 23 s (12 steps) on 4 vCPUs (Intel Xeon 6975P-C).", "r²SCAN+rVV10 single point with band energies (9 atoms, 36 k-points, bands at 68 k-points): 10 s on 16 vCPUs (Intel Xeon).", "r²SCAN+rVV10 single point with band energies (9 atoms, 36 k-points, bands at 22 k-points): 8 s on 4 vCPUs (Intel Xeon Platinum 8488C).", "Together these used 6.7 vCPU-minutes."]}}